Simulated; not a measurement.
{"series": "Core levels after a step on amorphous SiO₂ with 4.1 OH per nm²: first MMe₃ binds at O–H and loses Me as CH₄; then the grafted group loses Me as CH₄ to another O–H; and in this step the grafted group loses Me as CH₄ to another O–H", "what_changes": "the central atom M", "about": "These values are gathered from the members' own records, and the series may have further members that aren't given here. A pair of members is compared in the methods that have both. The methods disagree on it if two put it in opposite orders, each by more than any stated margin, and it's otherwise too close to tell if one is within that margin. Signs are counted likewise. A percentage is null where the mean size is within the margin. Agreement between methods doesn't show that they're right.", "quantities": [{"quantity": "shift from the substrate's own line, of a surface atom that the species has changed, in eV", "methods_and_checks": ["Plane-wave PAW DFT in VASP 6.6.1, as the difference of total energies with and without a core hole, corrected on a surface for the hole's periodic images. Each functional takes the same structure, which r²SCAN+rVV10 in our DFT code relaxed, mostly from a learned potential's proposal. Each element's binding energies are tied to one measured line, so the functionals' agreement on their size shows little, and it's their changes between members that test them. The runs have a frozen core, and on our test molecules r²SCAN's 2p shifts of Al, Si, P and S were on average 6 to 7% larger than all-electron PySCF's, by up to 0.6 eV, and some metals' were off by as large a share or more. A small shift whose initial- and final-state parts nearly cancel can be off by a larger one. A member with unlike atoms of an element gives the sort that its note names. Unless the quantity names an element, that atom can be of another element from one member to the next, as the one that binds comes first. Outside metals each face has its own zero, its vacuum level, so a change of binding energy between faces includes that of their potentials, and spectra wouldn't show it as it stands. Members can differ in their site and coverage, and their own records have the known errors."], "members": [{"member": "Al", "note": "1s of surface O bonded to Si, and to Al of the species; the mean of 1 at -0.85 and 2 at -0.25 in r²SCAN; its sort is unchecked against measurements", "r²SCAN": -0.45, "HSE06": -0.42, "PBEsol": -0.39}, {"member": "In", "note": "1s of surface O bonded to Si, and to In of the species; the mean of 1 at -1.48 and 2 at -0.94 in r²SCAN; its sort is unchecked against measurements", "r²SCAN": -1.12, "HSE06": -1.09, "PBEsol": -1.02}], "agreement": {"margin": 0.1, "all methods": {"on_each_member's_sign": {"agree": 2, "disagree": 0}, "on_each_pair's_order": {"agree": 1, "disagree": 0}}, "HSE06 against r²SCAN": {"on_each_member's_sign": {"agree": 2, "disagree": 0}, "on_each_pair's_order": {"agree": 1, "disagree": 0}, "mean_difference": 0.03, "mean_absolute_difference_as_percent_of_the_mean_size": 3.8, "mean_absolute_difference_in_changes_between_members_as_percent_of_their_mean_size": 0.0}, "PBEsol against r²SCAN": {"on_each_member's_sign": {"agree": 2, "disagree": 0}, "on_each_pair's_order": {"agree": 1, "disagree": 0}, "mean_difference": 0.08, "mean_absolute_difference_as_percent_of_the_mean_size": 10.2, "mean_absolute_difference_in_changes_between_members_as_percent_of_their_mean_size": 6.0}}}]}